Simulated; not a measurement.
{"formula": "ZrNb2Mo", "space_group": "Immm", "property": "optical response and colour of a metal", "method": {"name": "r²SCAN", "program": "dft", "known_error": "In our tests on 21 metals, its reflectance near 633 nm missed the measured one by 4 percentage points in the median, but by 19 to 28 in copper, TiN and AuAl₂, and in an earlier test by 38 in VN."}, "notes": ["The spectrum is that of independent particles, without local fields or spin–orbit coupling. The free electrons' damping isn't calculated, but taken as 0.1 eV. The transitions between bands are smeared by 0.1 eV, and their lifetimes, which would smooth peaks and dips, are left out.", "A reflectance is a flat surface's at normal incidence, and the colour is that of its mirror reflection in daylight. They and ε are means over polarisations. The film is free-standing and has that mean ε, and the sunlight is AM1.5G. The sphere is far smaller than the wavelength, and a value for a range is a mean over photon energy. The dip is the lowest clear local minimum from 390 to 750 nm, and its place is only rough.", "The lowest plasmon is taken as the first energy at which ε₁ rises through zero with an ε₂ under 2, or under 5 if that zero is sharp. The strongest peak of energy loss can lie far higher. Over 8 eV ε₁ often grazes zero, so the plasmon can be many eV wide, and another zero could have counted. Its energy hasn't been tested against measurement."], "values": {"unscreened_plasma_energy_of_free_electrons_eV": 6.12, "least_unscreened_plasma_energy_over_polarisations_eV": 5.6, "polarisation_of_plasmon_and_onset": "along a", "lowest_plasmon_eV": 10.68, "interband_onset_eV": null, "reflectance_percent": {"450 nm": 54, "550 nm": 57, "633 nm": 61, "650 nm": 61}, "permittivity_at_633_nm": {"ε1": -4.1, "ε2": 26}, "dip_in_reflectance": {"wavelength_nm": 440, "reflectance_percent": 54}, "interband_ε2": {"0.5 eV": 76, "0.75 eV": 37, "1 eV": 30, "1.25 eV": 31, "1.5 eV": 28, "2 eV": 25, "3 eV": 20, "5 eV": 15}, "plasmonic_quality_−ε1/ε2_at_633_nm": 0.15, "colour_CIELAB": {"L*": 80, "a*": 1, "b*": 3, "C*": 3}, "sunlight_absorbed_by_an_opaque_piece_percent": 35, "daylight_through_a_10_nm_film_percent": 19, "width_of_hyperbolic_range_eV": 0.0, "absorption_of_a_small_sphere_in_water_um2_per_um3": {"400 to 700 nm": 12, "700 to 1350 nm": 4.3}, "mean_interband_ε2_from_800_to_2500_nm": 36}, "structure": {"cell": {"a": 3.294, "b": 4.748, "c": 9.44}, "sites": [["Zr", "2a", 0, 0, 0], ["Nb", "4j", 0.5, 0, 0.2679], ["Mo", "2c", 0.5, 0.5, 0]], "relaxed_in": "r²SCAN", "starting_structure": "a calculated one from the Alexandria database"}, "ground_state": {"method": "r²SCAN", "program": "dft", "energy_above_hull_meV_per_atom": 61, "magnetic_order": "none"}, "notes_on_the_results": {"notes": ["The free electrons' plasma energy is 6.12 eV (6.9 along a, 5.8 along b and 5.6 along c). The plasmon is given for light polarised along a, where the crystal conducts best. That polarisation's ε₁ first rises through zero at 2.34 eV, but with an ε₂ of 22 that is too damped to count as a plasmon. The lowest zero that is sharp, or has little loss, is the plasmon at 10.68 eV.", "For light polarised along a, the ε₂ of the transitions between bands is already over 1 at 0.3 eV, the lowest energy that is looked at, so no onset is given. A clear window, in which it stays under 1 just above the plasmon, is looked for only where the plasmon lies under 5 eV.", "At 633 nm, depending on the polarisation, it reflects 60% along a, 59% along b and 63% along c, a contrast of 4 points.", "The absorption of a small sphere of it in water has no strong, clear peak between 0.5 and 5 eV, but rises to 30 μm² per μm³ by 5 eV. The sphere's plasmon needs ε₁ near −3.5 and a small ε₂.", "From 2.71 eV to 3.41 eV, ε₁ is negative for one polarisation and positive for another, and that is the widest of several such stretches. But to count as hyperbolic it has to be larger in size than ε₂ in both, and no such range is 0.05 eV wide. Within that stretch it comes nearest at 2.77 eV, where ε is −0.74 + 21i along a, 0.71 + 19i along b and −0.24 + 20i along c."]}, "run_times": {"this_property": ["r²SCAN single point with independent-particle optics (4 atoms, 960 k-points, 480-point k-mesh for the optics, 70 bands, k·p interpolation between the k-points): 38 s on 4 vCPUs (AMD EPYC)."]}}